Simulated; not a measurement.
{"film": "amorphous SiO₂ of ordinary density, built by bond switching", "guest": "V", "method": "Plane-wave PAW DFT in our DFT code, at Γ, in fixed periodic cells with one added atom of the guest. Many starts were proposed by a learned potential, and r²SCAN found every structure here, with a cutoff of 330 eV, coarse grids and a held total spin. Energies are single points at those structures, with a free spin and the program's search for lower electronic states, in r²SCAN, r²SCAN+rVV10 and PBEsol at 570 eV, and in HSE06 and DD-PBE0 at 510 eV. (The cutoffs are smooth, and the program's warnings quote their upper ends, 10% higher.) Another method may prefer another site, spin or path than r²SCAN's. DD-PBE0 is PBE0 with 1/ε∞ of exact exchange, here 0.47. A full shell with a wide gap was tested for a magnetic state only in r²SCAN. There is no spin–orbit coupling, and no thermal or zero-point term. A cell's highest filled and lowest empty Kohn–Sham levels are given where they lie at the guest, shifted for its images, which can put them outside the gap.", "cells": "The film is modelled by 5 periodic cells, with no surface, which were chosen from 12 for a low energy and a wide gap. Each was built from chosen groups, with no dangling bond, by Wooten, Winer and Weaire's bond switching on our own rough springs, at a chosen 2.2 g/cm³, so its chemistry is assumed, and a deposited film has more defects. The learned potential PET-MAD-S 1.6 then relaxed each, with or without a brief anneal, and kept whichever of 50 or more local disturbances lowered it, and r²SCAN+rVV10 relaxed it to zero stress. This record uses 2 of them.", "check_against_measurements": "We found no measured energy of solution or charge level to check these against. Ten ions' bonds in silica, two silicate glasses and As₂Se₃ were a mean of 3.7% from those in X-ray absorption, and mostly too long, which missed our mark of 3%. The measured ions have compensating charges nearby, which these lack, and six are in a glass of another composition.", "known_errors": "Cells scatter by a median 0.14 eV, and in 10 trials another seed's first search moved the stablest energy by a mean of 0.15 eV (each about 6% of a typical one), and at worst by 0.65 eV. In cells four times as large, 9 energies at charge +1 moved by a mean of 0.02 eV (about 1%), 16 at +2 by 0.10 eV (2%), and 10 at higher charges by 0.25 eV (5%), and at worst by 0.53 eV. About a tenth of charged sites have a potential that is centred away from the guest, and can be further off. VASP's r²SCAN, at the same structures, differed from 21 energies of solution by a mean of 0.04 eV (1.5%). A search twice as hard found a site over 0.1 eV lower for 16 of 81 charges, and ended that much higher for 3. Real films have rarer and deeper sites, and other defects, than a few small cells do, and their density may differ.", "film_alone": {"atoms_in_a_cell": {"Si": 36, "O": 72}, "density_g_per_cm3": 2.27, "r²SCAN_permittivity_at_Γ_as_a_median_of_three_cells": {"static": 3.81, "optical": 2.13}, "gap_at_Γ_eV": {"r²SCAN": 6.45, "r²SCAN+rVV10": 6.32, "PBEsol": 5.72, "HSE06": 7.55, "DD-PBE0": 10.63}}, "definitions": "An energy of solution is that of moving one atom from its own crystal (bcc V, relaxed in each semilocal method on a dense mesh), or from the vacuum, to the lowest site found in a cell. Any electrons go to or from the middle of that method's gap. A real contact sets another Fermi level, and each eV higher adds the charge × 1 eV, so a negative energy needn't mean that the metal dissolves. A charge is the whole cell's, and needn't be the guest's oxidation state. Its images are corrected by Kumagai and Oba's scheme. Charges from 0 to +3 were tried. A learned potential relaxed over 100 starts in a cell, in its voids and its bonds, and at each charge r²SCAN relaxed the lowest few and some others. The guest replaces no atom, so a slow reaction with the film could end lower. A charge has values only if r²SCAN leaves no loose electron, hole or spin in the film in at least half of the cells, though the film's own bonds may take up or give a pair of electrons. A level under 0 or over the gap lies in a band. Two of the film's atoms count as bonded up to 0.33 Å over their covalent radii's sum, unless both are Si, Ge, B or P and they share two or more N, O or C neighbours. A bond is listed as broken or made only if their distance also changes by over 0.5 Å, and a metal's contacts with metals, Si or Ge aren't listed.", "stablest_charge_at_mid-gap": {"r²SCAN": "+1", "r²SCAN+rVV10": "+1", "PBEsol": "+1", "HSE06": "+2", "DD-PBE0": "+2"}, "its_mean_energy_of_solution_eV": {"from_its_crystal": {"r²SCAN": 1.92, "r²SCAN+rVV10": 1.82, "PBEsol": 3.06}, "from_the_free_atom": {"r²SCAN": -2.73, "r²SCAN+rVV10": -3.09, "PBEsol": -2.92, "HSE06": -2.99, "DD-PBE0": -3.97}}, "references'_moments_μB": {"the_free_atom": 5.0}, "mean_charge_levels_over_the_valence_edge_eV": {"r²SCAN": {"+3/+2": -0.4, "+2/+1": 3.16, "+1/0": 3.66}, "r²SCAN+rVV10": {"+3/+2": -0.39, "+2/+1": 3.14, "+1/0": 3.67}, "PBEsol": {"+3/+2": -0.21, "+2/+1": 2.75, "+1/0": 3.12}, "HSE06": {"+3/+2": 0.28, "+2/+1": 4.06, "+1/0": 4.53}, "DD-PBE0": {"+3/+2": 1.7, "+2/+1": 6.18, "+1/0": 6.58}}, "methods_agree_on": {"the_stablest_charge": false, "the_sign_from_its_crystal": true, "the_sign_from_the_free_atom": true}, "by_charge": {"0": {"mean_from_its_crystal_eV": {"r²SCAN": 2.37, "r²SCAN+rVV10": 2.33, "PBEsol": 3.32}, "mean_from_the_free_atom_eV": {"r²SCAN": -2.28, "r²SCAN+rVV10": -2.58, "PBEsol": -2.65, "HSE06": -1.96, "DD-PBE0": -1.84}, "r²SCAN_lowest_sites": {"cell 1": {"from_its_crystal_eV": 2.74, "film's_bonds_changed": {"broken": {"Si–O": 1}}, "neighbours_Å": "O 1.92, O 2.05, O 2.18, O 2.18, O 2.26", "guest's_Bader_charge_e": 1.49, "cell's_moment_μB": 3.0, "guest's_Hirshfeld_moment_μB": 2.68, "highest_filled_level": {"over_the_film's_valence_edge_eV": 3.65, "share_on_the_guest": 0.84}, "lowest_empty_level": {"over_the_film's_valence_edge_eV": 6.07, "share_on_the_guest": 0.8}, "atoms_within_3.6_Å_of_the_guest_xyz": "O -0.31 1.81 0.57; O 0.36 0.45 -1.97; O -0.72 -1.63 -1.26; O 1.60 -1.32 -0.68; O -0.40 -0.08 2.23; Si 0.75 -1.27 -2.24; Si -0.53 1.58 2.12; Si -0.85 -1.59 2.61; Si 0.13 1.83 -2.79; O -2.16 -1.92 1.76; O 0.41 -2.54 2.24; O -3.27 0.69 0.95; Si 2.97 -1.99 -0.10"}, "cell 2": {"from_its_crystal_eV": 1.99, "film's_bonds_changed": {"broken": {"Si–O": 1}}, "neighbours_Å": "O 1.87, O 2.12, Si 2.46", "guest's_Bader_charge_e": 1.27, "cell's_moment_μB": 3.0, "guest's_Hirshfeld_moment_μB": 2.71, "highest_filled_level": {"over_the_film's_valence_edge_eV": 3.83, "share_on_the_guest": 0.81}, "lowest_empty_level": {"over_the_film's_valence_edge_eV": 5.94, "share_on_the_guest": 0.79}, "atoms_within_3.6_Å_of_the_guest_xyz": "O -0.87 -0.61 -1.54; O 1.82 1.06 -0.23; Si 1.59 -1.87 0.12; O 0.07 2.59 -1.40; O -1.22 2.59 0.82; Si 1.64 2.50 -0.99; Si 3.18 0.36 0.46; O -2.80 -1.50 0.76; O 3.15 -1.21 0.14; O 1.54 -2.72 -1.28; Si -1.80 -1.51 -2.44; O -1.77 1.03 2.74; O -0.88 -2.64 2.11; Si -1.18 3.33 -0.63"}}}, "+1": {"mean_from_its_crystal_eV": {"r²SCAN": 1.92, "r²SCAN+rVV10": 1.82, "PBEsol": 3.06}, "mean_from_the_free_atom_eV": {"r²SCAN": -2.73, "r²SCAN+rVV10": -3.09, "PBEsol": -2.92, "HSE06": -2.71, "DD-PBE0": -3.11}, "r²SCAN_lowest_sites": {"cell 1": {"from_its_crystal_eV": 1.93, "charge_correction_in_that_eV": 0.42, "film's_bonds_changed": "none", "neighbours_Å": "O 2.18, O 2.19, O 2.36, O 2.40", "guest's_Bader_charge_e": 0.96, "cell's_moment_μB": 4.0, "guest's_Hirshfeld_moment_μB": 3.53, "highest_filled_level": {"over_the_film's_valence_edge_eV": 3.72, "share_on_the_guest": 0.82}, "atoms_within_3.6_Å_of_the_guest_xyz": "O 0.02 1.82 1.21; O 0.98 -1.58 -1.15; O 2.19 -0.44 0.77; O -2.00 -0.06 -1.34; Si 2.51 -1.20 -0.65; O -0.84 2.20 -1.84; Si -1.28 2.19 2.13; Si 1.21 2.95 0.91; O -1.23 -2.93 1.04; Si -2.03 1.25 -2.33; O 2.55 2.13 0.62; Si 0.24 -2.83 -1.96; Si -2.58 -1.56 -1.72; Si 3.10 0.81 1.37; O -2.65 1.85 1.34; O -1.30 -2.41 -2.23; O 3.15 -0.13 -1.65"}, "cell 2": {"from_its_crystal_eV": 1.92, "charge_correction_in_that_eV": 0.43, "film's_bonds_changed": "none", "neighbours_Å": "O 2.27, O 2.30, O 2.33, O 2.49", "guest's_Bader_charge_e": 0.97, "cell's_moment_μB": 4.0, "guest's_Hirshfeld_moment_μB": 3.55, "highest_filled_level": {"over_the_film's_valence_edge_eV": 3.57, "share_on_the_guest": 0.82}, "atoms_within_3.6_Å_of_the_guest_xyz": "O -0.94 0.93 1.85; O 0.71 -1.04 -1.92; O -0.43 -2.21 0.59; O -0.48 2.44 -0.14; Si -1.46 2.37 1.18; O 2.47 1.24 -1.32; O -1.88 -1.11 -2.18; O -2.82 -1.26 0.29; Si -1.91 -2.17 1.27; Si 2.14 -1.83 -1.50; O 1.95 -2.60 -0.10; Si -0.53 -1.37 -3.01; Si 0.63 -3.43 0.28; Si -1.53 0.10 3.17; O -1.82 -1.40 2.67"}}}, "+2": {"mean_from_its_crystal_eV": {"r²SCAN": 1.99, "r²SCAN+rVV10": 1.84, "PBEsol": 3.17}, "mean_from_the_free_atom_eV": {"r²SCAN": -2.66, "r²SCAN+rVV10": -3.07, "PBEsol": -2.81, "HSE06": -2.99, "DD-PBE0": -3.97}, "r²SCAN_lowest_sites": {"cell 1": {"from_its_crystal_eV": 2.02, "charge_correction_in_that_eV": 1.69, "film's_bonds_changed": "none", "neighbours_Å": "O 2.04, O 2.06, O 2.09, O 2.12", "guest's_Bader_charge_e": 1.56, "cell's_moment_μB": 3.0, "guest's_Hirshfeld_moment_μB": 2.73, "highest_filled_level": {"over_the_film's_valence_edge_eV": 0.04, "share_on_the_guest": 0.88}, "lowest_empty_level": {"over_the_film's_valence_edge_eV": 2.33, "share_on_the_guest": 0.86}, "atoms_within_3.6_Å_of_the_guest_xyz": "O 0.45 0.13 -1.98; O -1.96 -0.24 0.59; O 0.14 1.96 0.72; O -0.31 -1.88 -0.95; Si 0.14 -1.44 -2.46; O -1.02 -2.53 1.32; Si -0.04 -3.07 0.15; Si -2.94 0.91 -0.15; Si -2.45 -1.79 1.06; Si 1.54 2.36 1.55; O 1.52 -2.81 0.49; O -2.63 0.85 -1.72; Si -1.11 3.12 0.78; Si 0.64 1.45 -3.01; O -2.46 2.34 0.39; O 2.80 1.94 0.66"}, "cell 2": {"from_its_crystal_eV": 1.96, "charge_correction_in_that_eV": 1.65, "film's_bonds_changed": "none", "neighbours_Å": "O 2.15, O 2.16, O 2.18, O 2.20, O 2.27", "guest's_Bader_charge_e": 1.57, "cell's_moment_μB": 3.0, "guest's_Hirshfeld_moment_μB": 2.73, "highest_filled_level": {"over_the_film's_valence_edge_eV": 0.14, "share_on_the_guest": 0.85}, "lowest_empty_level": {"over_the_film's_valence_edge_eV": 2.57, "share_on_the_guest": 0.84}, "atoms_within_3.6_Å_of_the_guest_xyz": "O -0.28 -0.01 2.13; O 1.70 -1.16 -0.65; O 1.27 1.76 0.13; O -1.98 0.74 0.61; O -0.64 -1.96 -0.95; Si 0.86 -2.62 -0.58; Si -1.91 0.39 2.23; O -0.98 2.70 -0.77; Si 0.24 3.05 0.21; O 1.86 0.84 -2.40; Si 2.78 -0.15 -1.48; Si -2.41 2.10 -0.26; O 0.67 -3.08 0.95; O -0.23 2.94 1.73; Si 0.64 -0.68 3.37; Si 2.91 1.99 0.46"}}}, "+3": {"mean_from_its_crystal_eV": {"r²SCAN": 5.61, "r²SCAN+rVV10": 5.39, "PBEsol": 6.23}, "mean_from_the_free_atom_eV": {"r²SCAN": 0.96, "r²SCAN+rVV10": 0.48, "PBEsol": 0.26, "HSE06": 0.51, "DD-PBE0": -0.36}, "r²SCAN_lowest_sites": {"cell 1": {"from_its_crystal_eV": 5.48, "charge_correction_in_that_eV": 3.7, "film's_bonds_changed": "none", "neighbours_Å": "O 1.94, O 1.98, O 2.00, O 2.07, O 2.07", "guest's_Bader_charge_e": 1.98, "cell's_moment_μB": 2.0, "guest's_Hirshfeld_moment_μB": 1.85, "lowest_empty_level": {"over_the_film's_valence_edge_eV": -0.99, "share_on_the_guest": 0.79}, "atoms_within_3.6_Å_of_the_guest_xyz": "O 0.79 -0.12 -1.77; O 0.38 1.64 1.04; O -1.61 -0.47 1.09; O -1.60 0.97 -0.89; O 0.05 -2.00 -0.55; Si -2.54 0.80 0.47; Si 0.54 -1.76 -2.13; Si 1.03 1.13 -2.91; Si -2.08 -2.09 1.48; Si 1.86 2.00 1.88; Si -0.80 2.92 1.35; O -0.62 -2.79 1.70; Si 0.34 -3.29 0.51; O -2.24 2.18 1.21; Si -1.89 1.52 -2.49; O 3.08 1.52 0.96; O -0.40 1.88 -3.00"}, "cell 2": {"from_its_crystal_eV": 5.75, "charge_correction_in_that_eV": 3.69, "film's_bonds_changed": "none", "neighbours_Å": "O 2.07, O 2.10, O 2.10, O 2.11, O 2.16, O 2.24", "guest's_Bader_charge_e": 1.99, "cell's_moment_μB": 2.0, "guest's_Hirshfeld_moment_μB": 1.88, "lowest_empty_level": {"over_the_film's_valence_edge_eV": -0.89, "share_on_the_guest": 0.78}, "atoms_within_3.6_Å_of_the_guest_xyz": "O -0.20 -0.18 2.05; O 1.66 -1.13 -0.60; O 1.46 1.48 0.30; O -0.67 1.89 -0.66; O -2.02 0.38 0.64; O -0.60 -1.96 -0.89; Si 0.41 2.75 0.27; Si 0.91 -2.67 -0.58; Si -2.31 1.76 -0.26; Si -1.87 0.14 2.29; O 1.93 0.78 -2.39; Si 2.85 -0.21 -1.47; O -0.15 2.77 1.75; O 0.74 -3.15 0.94; Si 0.74 -0.82 3.35"}}}}, "run_times": ["the guest's starting places, by geometry alone, 2 runs: 10 to 13 s each on 4 vCPUs (AMD EPYC 9755).", "relaxations with a learned potential, and not DFT, 16 runs (109 atoms): 5 to 18 s each on one shared H100.", "relaxations at each charge, in r²SCAN at the searches' cutoff, in our DFT code, 2 runs (109 atoms): 166 to 195 s each on one H100.", "single points in r²SCAN, then r²SCAN+rVV10, then PBEsol, with the search for lower states, in our DFT code, 10 runs (108 to 109 atoms): 51 to 375 s each on 8 vCPUs (AMD EPYC, AMD EPYC 9755).", "single points in HSE06, then DD-PBE0, with the search for lower states, in our DFT code, 2 runs (108 atoms): 14 to 21 s each on one H200.", "single points in HSE06, then DD-PBE0, with the search for lower states, in our DFT code, 8 runs (109 atoms): 33 to 47 s each on one H100.", "relaxations of the film with the guest taken out, in r²SCAN at the searches' cutoff, in our DFT code, 2 runs (108 atoms): 300 to 353 s each on 4 vCPUs (AMD EPYC 9755).", "single points in r²SCAN, with the search for lower states, in our DFT code (108 atoms): 63 s on 8 vCPUs (AMD EPYC 9755).", "the free atom in r²SCAN, in our DFT code (1 atoms): 92 s on 8 vCPUs (AMD EPYC).", "the free atom in r²SCAN+rVV10, in our DFT code (1 atoms): 97 s on 8 vCPUs (AMD EPYC).", "the free atom in PBEsol, in our DFT code (1 atoms): 85 s on 8 vCPUs (AMD EPYC).", "the free atom in HSE06, in our DFT code (1 atoms): 114 s on 8 vCPUs (AMD EPYC).", "the free atom in DD-PBE0, in our DFT code (1 atoms): 299 s on 8 vCPUs (AMD EPYC).", "the guest's own crystal, relaxed in r²SCAN, in our DFT code (1 atoms): 15 s on 8 vCPUs (AMD EPYC).", "the guest's own crystal, relaxed in r²SCAN+rVV10, in our DFT code (1 atoms): 14 s on 8 vCPUs (AMD EPYC).", "the guest's own crystal, relaxed in PBEsol, in our DFT code (1 atoms): 9 s on 8 vCPUs (AMD EPYC)."]}